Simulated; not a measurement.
{"formula": "La2Ti3VO10", "space_group": "C222", "property": "magnetic moments under pressure", "method": {"name": "r²SCAN+U (U = 1.4 eV on Ti and 1 eV on V), from cells of slightly less and more volume with the shape and atoms relaxed, at 0 K", "program": "dft", "known_error": "In our tests of r²SCAN on three strongly magnetic metals, the net moment's fall with pressure was within 12% of the measured one in two of them, but three times too small in YFe₂, and in 29 crystals whose d ln m/d ln V was 1 or more, another meta-GGA found no magnetic order in half, and typically differed by a factor of two in the rest."}, "notes": ["The remaining notes are on the crystal's structure and ground state.", "r²SCAN+U can choose the wrong magnetic order, or give one to a crystal that really has none.", "With a U, an order of the d orbitals can distort a crystal far more than it really does."], "caution": "Some of these results are doubtful; see the notes after them.", "structure": {"cell": {"a": 5.569, "b": 24.585, "c": 5.551}, "sites": [["La", "8l", 0.2499, 0.1646, 0.7521], ["Ti", "4k", 0.25, 0.25, 0.2479], ["Ti", "8l", 0.243, 0.0858, 0.2506], ["V", "2a", 0, 0, 0], ["V", "2c", 0.5, 0, 0.5], ["O", "4g", 0, 0.0871, 0], ["O", "4g", 0, 0.2595, 0], ["O", "4g", 0, 0.3931, 0], ["O", "4h", 0, 0.099, 0.5], ["O", "4h", 0, 0.2624, 0.5], ["O", "4h", 0, 0.406, 0.5], ["O", "8l", 0.1965, 0.1726, 0.2391], ["O", "8l", 0.2431, 0.488, 0.2533]], "relaxed_in": "r²SCAN+U (U = 1.4 eV on Ti and 1 eV on V)", "starting_structure": "a calculated one from the Alexandria database"}, "values": {"log_moment_slope_with_log_volume": 0.31, "hydrostatic_bulk_modulus_GPa": 151}, "ground_state": {"method": "r²SCAN+U", "program": "dft", "energy_above_hull_meV_per_atom": 68, "magnetic_order": "ferromagnetic", "kind_of_order_is_decided_in_this_method": false}, "notes_on_the_results": {"notes": ["With 2% less and more volume (steps of 0.02 in ln V), and the shape and atoms relaxed, in the same magnetic order, the pressure changes by +3.16 and −2.88 GPa, which is a bulk modulus of 151 GPa. Each 1% of volume changes a by 0.21%, b by 0.57% and c by 0.22%.", "The integral of the spin density's size, which is 0.20 μB per atom, changes by −0.67% when squeezed and by +0.56% when stretched, so d ln m/d ln V is 0.31. The net moment changes by −0.005 and +0.001 μB per formula unit.", "Its elastic constants didn't settle whether the structure is mechanically stable, and these results are for it with its symmetry kept.", "The remaining notes are on the crystal's structure and ground state.", "The crystal's relaxation began in space group I-4m2 with 16 atoms in the primitive cell, and didn't keep that symmetry.", "The magnetic order is undecided, since an order that lay near or below parallel spins in rougher runs has no final run on this structure.", "The crystal comes out as a metal with its U, which suits insulators: a U favours moments, and an order of charges or orbitals that would open a gap can be missed."]}, "run_times": {"this_property": ["r²SCAN+U relaxation in a fixed cell, 6 runs (32 atoms, 270 k-points, spin-polarised): from 3.0 min (2 steps) to 6.2 min (6 steps) on 16 vCPUs (AMD EPYC), summing to 26 min."]}}